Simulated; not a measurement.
{"formula": "Au2AgSn", "space_group": "Fm-3m", "property": "Mössbauer parameters", "of": {"nucleus": "197Au"}, "method": {"name": "r²SCAN", "program": "dft", "known_error": "In our tests on ten salts, and no alloy, its splittings missed the measured ones by 0.4 mm/s on average, and by as much where they were small."}, "notes": ["The parameters are for atoms at rest. They are calculated with harder PAW data than usual. Velocities are for the γ ray of 77.3 keV.", "The values leave out spin–orbit coupling."], "structure": {"cell": {"a": 6.757}, "sites": [["Au", "8c", 0.25, 0.25, 0.25], ["Ag", "4a", 0, 0, 0], ["Sn", "4b", 0.5, 0.5, 0.5]], "relaxed_in": "r²SCAN", "starting_structure": "a calculated one from the Alexandria database"}, "values": {"sites": {"Au": {"isomer_shift_mm_per_s": null, "quadrupole_splitting_mm_per_s": 0}}}, "ground_state": {"method": "r²SCAN", "program": "dft", "energy_above_hull_meV_per_atom": 78, "magnetic_order": "none"}, "notes_on_the_results": {"notes": ["At Au the isomer shift comes out as +1.93 mm/s.", "By Löwdin's projections, Au's d orbitals hold 9.74 electrons. These counts move charge from anions to cations, so they compare only between sites with like neighbours, and to about 0.03 electron.", "The isomer shift is against a source in Pt, from the density at the nucleus by a straight line that is fitted to the measured shifts of 12 sites. It misses those by nearly a fifth of their range, so the shift isn't given as a value."]}, "run_times": {"this_property": ["r²SCAN single point with electric field gradients, 2 runs (4 atoms, 800 eV cutoff): 16 s (17×17×17 k-mesh) and 37 s (24×24×24 k-mesh) on 4 vCPUs (AMD EPYC).", "r²SCAN single point (4 atoms, 14×14×14 k-mesh): 14 s on 4 vCPUs (Intel Xeon).", "Together these used 4.5 vCPU-minutes."]}}